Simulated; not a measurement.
{"formula": "FeOTe", "space_group": "Pmma", "property": "plasma frequency and Fermi velocity", "method": {"name": "r²SCAN+rVV10", "program": "The DFT code and BoltzTraP2 26.3.1", "known_error": "In our tests on 28 metals, its plasma frequencies missed the measured ones by 13% in the median and were mostly too high, most of all in the magnets Fe and FeSn, at 1.7 and 2.6 times the measured."}, "notes": ["BoltzTraP2 interpolated the bands from 16556 irreducible k-points. The sums over the Fermi surface are at 300 K, without spin–orbit coupling. The plasma frequency is Drude's, unscreened. All electrons are taken to have one mean free path λ, which isn't calculated. Correlations that make electrons heavier are left out.", "These are the figures of the magnetic order that is given, and can change much with that order.", "The remaining notes are on the crystal's structure and ground state.", "Without a U, r²SCAN+rVV10 can turn an insulating oxide or halide with moments into a metal.", "r²SCAN+rVV10 can give a metal moments that are too large, or that the real one lacks, and can choose the wrong order."], "caution": "Some of these results are doubtful; see the notes after them.", "values": {"plasma_frequency_eV": 4.47, "rms_fermi_velocity_1e5_m_per_s": 4.52, "resistivity_times_mean_free_path_1e-16_ohm_m2": 15.1, "lowest_plasma_frequency_eV": null, "highest_plasma_frequency_eV": 6.28, "resistivity_times_mean_free_path_along_best_axis_1e-16_ohm_m2": 7.14, "resistivity_times_mean_free_path_along_worst_axis_1e-16_ohm_m2": null}, "structure": {"cell": {"a": 4.439, "b": 5.799, "c": 3.898}, "sites": [["Fe", "2e", 0.25, 0, 0.2469], ["O", "2e", 0.25, 0, 0.7474], ["Te", "2f", 0.25, 0.5, 0.2504]], "relaxed_in": "r²SCAN+rVV10", "starting_structure": "a calculated one, made by putting other elements into a structure from the Materials Project or the Crystallography Open Database and relaxing it with the learned potential PET-OMat"}, "ground_state": {"method": "r²SCAN+rVV10", "program": "dft", "energy_above_hull_meV_per_atom": 217, "magnetic_order": "antiferromagnetic", "kind_of_order_is_decided_in_this_method": false}, "notes_on_the_results": {"notes": ["The plasma frequency is 6.28 eV along a, 4.46 along c and 0.78 along b, with a root mean square of 4.47. On their own k-mesh, these sums have 0.63 states per eV and atom at the Fermi level.", "The resistivity times λ is 7.14 × 10⁻¹⁶ Ω m² along a, 18.0 along c and 318 along b, with a harmonic mean of 15.1.", "The figures for the poorest direction aren't settled, since a plasma frequency differs by 0.25 eV between the two densest k-meshes that were used.", "The remaining notes are on the crystal's structure and ground state.", "The crystal's structure is within 0.1 Å of space group Cmmm.", "The crystal's relaxation began in space group P4/nmm with 6 atoms in the primitive cell, and didn't keep that symmetry.", "Another structure of this formula, one from Alexandria in space group Pm, lies 73 meV per atom below the crystal.", "Against the structure on which the magnetic orders were first compared, the lowest one's relaxation strains the crystal by up to 7.1%.", "The magnetic order is in doubt, since the runs that ranked the orders may have filled the orbitals differently."]}, "run_times": {"this_property": ["r²SCAN+rVV10 single point with band energies, 44 runs (12 atoms, 432 k-points, spin-polarised): from 19 s (bands at 104 k-points) to 57 s (bands at 368 k-points) on 16 vCPUs (AMD EPYC), summing to 32 min.", "BoltzTraP2, band interpolation and Boltzmann transport, 4 runs (12 atoms, 8 bands): from 10 s (104 irreducible k-points) to 37 s (2,038 irreducible k-points) on 4 vCPUs (AMD EPYC), summing to 78 s.", "BoltzTraP2, band interpolation and Boltzmann transport, 2 runs (12 atoms, 8 bands): 91 s (5,912 irreducible k-points) and 16 min (16,556 irreducible k-points) on 32 vCPUs.", "Together these used 18 vCPU-hours."]}}